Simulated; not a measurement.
{"material": "A free film of tetragonal (P4₂/nmc) Hf0.5Zr0.5O2 with (101) faces, 5 layers of cations thick, at its crystal's own lattice, with 3 × (H2O taken up) on each face of the cell", "series": ["A free film of tetragonal (P4₂/nmc) Hf0.5Zr0.5O2 with (101) faces, 5 layers of cations thick, at its crystal's own lattice, with both faces ended alike. What changes is the ending.", "A free film of a compound in the phase tetragonal (P4₂/nmc) with (101) faces, 5 layers of cations thick, at its crystal's own lattice, with 3 × (H2O taken up) on each face of the cell. What changes is the compound.", "A free film of Hf0.5Zr0.5O2 with faces that come from the fluorite cube's {111}, 5 layers of cations thick, at its crystal's own lattice, with 3 × (H2O taken up) on each face of the cell. What changes is the phase and its face.", "A free film of tetragonal (P4₂/nmc) Hf0.5Zr0.5O2 with (101) faces, 5 layers of cations thick, at its crystal's own lattice, with n × (H2O taken up) on each face of the cell. What changes is the number n."], "method": "Plane-wave PAW DFT in VASP 6.6.1, with static nuclei and a 600 eV cutoff, on a neutral periodic film of Hf10Zr10O46H12 with 14 Å of vacuum and a dipole correction. It was cut from the crystal's r²SCAN+rVV10 structure (indexed on a cell of 3.580, 3.580 and 5.181 Å at 90.0°, 90.0° and 90.0°), with a face of 7.159 × 7.243 Å at 60.4°. Hf and Zr fill alternate planes, which cross the film. Energies are on a 1×2 k-mesh that is shifted off Γ. Levels are on a 2×2 one with Γ, which can miss a band's edge, and so are HSE06's energies, as differences from r²SCAN+rVV10's. One-shot HSE06 is HSE06's energy and levels on r²SCAN+rVV10's orbitals, without self-consistency. There is no vibrational energy, substrate or electrode. The learned potential PET-MAD, with an electrostatic term of ours, relaxed 1346 arrangements of a face on 1 cut of the crystal, with the inside held, and then 64 whole films. It also relaxed 2 starts made from the forms that like films take at another thickness or strain, in a smaller cell or in a like compound, or from its own with Hf and Zr exchanged. This film comes from such a start. With steps from PET-MAD, r²SCAN+rVV10 relaxed 7 structures, and this is the lowest that keeps the phase. The others ended -0.05, +0.08, +0.11, +0.17, +0.46 and -0.50 eV from it. One that only DFT keeps may have little or no barrier against leaving its phase. No larger cell was searched, and no other phase unless this film or a like one fell into it. Every atom was free, with no symmetry. The other functionals' values are single points on that structure and on its crystal's. By our own marks, a film keeps its phase if at most a twentieth of its middle layers' bonds break, as few are new, and as vectors they lie within 0.3 Å of the crystal's on average, and keep 40% of the differences between their lengths. A bond that moves by over 1.2 Å counts as broken.", "known_errors": ["r²SCAN+rVV10's adsorption energies of water, with no vibrations, against 10 heats measured on oxides' powders: 39% off on average (our mark is 25%), and 10 are too large in size; the changes between them are 59% off (mark 50%), and 26 of 33 go the right way. This missed our marks.", "r²SCAN+rVV10's adsorption energies of water and ammonia, with no vibrations, against 6 from thermal desorption off single faces of TiO2 and MgO: 24% off on average (our mark is 25%), and 5 are too large in size; the changes between them are 40% off (mark 50%), and 6 of 6 go the right way. This met our marks.", "r²SCAN+rVV10's surface energies with water, against 7 measured on powders: 62% off on average (our mark is 25%), and 0 are too large in size; the changes between them are 92% off (mark 50%), and 13 of 17 go the right way. This missed our marks.", "The crystals' ionisation energies in HSE06, one-shot or self-consistent, against 9 from photoemission on oxides and GaN: 7% off on average (our mark is 10%), and 3 are too large in size; the changes between them are 71% off (mark 50%), and 24 of 27 go the right way. This missed our marks.", "A search with twice the effort, from another seed, found a lower form, by over 0.02 J/m², in 3 of 34 films with an ending or moved ions that keep their phase. The largest gain was 0.09 J/m², or 8% of their mean surface energy.", "The records give the forms so found, but a film with no such start may have missed as much.", "With hydrogen on the faces, the levels depend on which of several nearly tied arrangements is lowest. In 33 of our first 94 watered films with several forms, those within 0.1 eV of each other differed by over 0.5 eV in the vacuum's step, and by up to 1.9 eV, or 30% of an ionisation energy.", "In PBEsol, Quantum ESPRESSO's energies for each area differ from VASP's by 1.1% on average, in 82 of our bare films.", "On average over the 306 of our bare Hf0.5Zr0.5O2 films that had both, one-shot HSE06 differs from self-consistent HSE06 by 0.2% in the energy for each area, +0.05 eV (+0.6%) in the ionisation energy and +0.13 eV (+2.4%) in the gap."], "doubts": ["Some of these results are doubtful; see the notes after them."], "thickness_at_the_crystal's_density_nm": 1.47, "r²SCAN+rVV10_phase": "Of the 64 bonds that its middle has as cut, it has broken 0, and it has made 0 new. As vectors they lie 0.08 Å from the crystal's, and have 112% of the differences between their lengths. The coordination there is 6.4. So it keeps its phase. It is only metastable, as another film that was found lies 0.50 eV a cell (25 meV per cation) lower in r²SCAN+rVV10, at the same lattice. Of the 64 bonds that that one's middle has as cut, it has broken 8, and it has made 0 new. As vectors they lie 0.45 Å from the crystal's, and have 125% of the differences between their lengths. The coordination there is 6.5. So it has left its phase, as it was cut. Of the compound's crystals that we calculated, each turned and strained to fit, the nearest to its middle is polar orthorhombic (Pca2₁), with the atoms a root-mean-square 0.09 Å off, and the next is tetragonal (P4₂/nmc), at 0.34 Å.", "energies": {"about": "The film's energy over that of its crystal and the gases, for the area of its two faces, so it's their mean. The cell takes up 6 H2O, as free molecules at 0 K.", "surface_energy_J_per_m2": {"r²SCAN+rVV10": 0.037, "r²SCAN": -0.07, "PBEsol": -0.067, "LDA": -0.202, "one-shot HSE06": -0.005}, "the_compound's_usual_phase": "monoclinic (P2₁/c)", "the_film's_energy_over_that_phase's_crystal_and_the_gases_meV_per_cation": {"r²SCAN+rVV10": 105.3, "r²SCAN": 94.5, "PBEsol": 87.8, "LDA": 27.7, "one-shot HSE06": 124.6}, "its_own_crystal's_part_of_that_meV_per_cation": {"r²SCAN+rVV10": 94.9, "r²SCAN": 114.1, "PBEsol": 106.6, "LDA": 84.7, "one-shot HSE06": 125.9}, "coverage": "6.65 × (H2O taken up) per nm²", "energy_of_the_change_from_the_bare_film_eV": {"for": "each (H2O taken up)", "r²SCAN+rVV10": -1.379, "r²SCAN": -1.262, "PBEsol": -1.204, "LDA": -1.544, "one-shot HSE06": -1.111, "methods_agree_on_the_sign": "yes"}}, "r²SCAN+rVV10_stress": {"about": "The film's stress beyond its crystal's, as the mean of its two faces. It's positive where a face would shrink, and x is along the cell's first axis.", "surface_stress_N_per_m": {"xx": 0.14, "yy": 2.29, "xy": 0.61}}, "levels_eV": {"the_top's_vacuum_over_the_bottom's": {"r²SCAN+rVV10": -0.07, "r²SCAN": -0.07, "PBEsol": -0.06, "LDA": -0.07}, "about_the_edges": "Against the vacuum beside each face. The film's own edges are its last filled and first empty levels, wherever in the film they lie. The crystal's edges are those of the bulk, placed by the mean potential at the middle layers' cations, so they leave out surface states and confinement.", "the_film's_own_edges": {"r²SCAN+rVV10": {"top": {"ionisation_energy": 6.47, "electron_affinity": 1.47}, "bottom": {"ionisation_energy": 6.54, "electron_affinity": 1.54}, "gap": 4.99}, "one-shot HSE06": {"top": {"ionisation_energy": 7.2, "electron_affinity": 0.96}, "bottom": {"ionisation_energy": 7.27, "electron_affinity": 1.03}, "gap": 6.24}}, "the_crystal's_edges": {"r²SCAN+rVV10": {"top": {"ionisation_energy": 6.44, "electron_affinity": 1.62}, "bottom": {"ionisation_energy": 6.51, "electron_affinity": 1.69}, "gap": 4.82}, "one-shot HSE06": {"top": {"ionisation_energy": 7.14, "electron_affinity": 1.11}, "bottom": {"ionisation_energy": 7.21, "electron_affinity": 1.18}, "gap": 6.03}}, "change_in_the_crystal's_ionisation_energy_from_the_bare_film_as_the_faces'_mean": {"r²SCAN+rVV10": -1.16, "one-shot HSE06": -1.16, "methods_agree_on_the_sign": "yes"}}, "r²SCAN+rVV10_structure": {"about": "Coordinations are Hoppe's effective ones, with their weighted bond lengths. An anion's charge is Bader's, with its hydrogens'. A face's anions are those down to 1.2 Å under its outer layer of cations.", "space_group_within_0.05_A": "P1", "its_cut_leaves_two_like_faces": true, "the_crystal": {"coordination": 6.7, "bond_A": 2.15, "bader_charge_e": 2.68, "anions": ["8 O on 4 cations at 2.22 Å, -1.34 e"]}, "layers_of_cations_from_the_top": {"coordination": [6.0, 6.3, 6.4, 6.2, 5.9], "bond_A": [2.117, 2.134, 2.141, 2.132, 2.111], "bader_charge_e": [2.67, 2.68, 2.68, 2.68, 2.68]}, "spacings_between_them_A": [3.021, 2.974, 2.977, 3.034], "their_changes_from_the_crystal's_percent": [2.6, 1.0, 1.1, 3.0], "each_face's_anions_and_any_foreign_ones_inside": {"top": ["3 O on 3 cations at 2.11 Å, -1.31 e", "3 O on 4 cations at 2.25 Å, -1.34 e", "2 OH on 1 cation at 2.07 Å, -0.69 e", "1 OH on 2 cations at 2.20 Å, -0.71 e", "1 OH on 3 cations at 2.32 Å, -0.71 e", "1 OH2 on 1 cation at 2.38 Å, -0.00 e"], "bottom": ["5 O on 3 cations at 2.12 Å, -1.32 e", "1 O on 4 cations at 2.24 Å, -1.32 e", "2 OH on 1 cation at 2.08 Å, -0.69 e", "1 OH on 2 cations at 2.23 Å, -0.71 e", "1 OH on 3 cations at 2.33 Å, -0.71 e", "1 OH2 on 1 cation at 2.34 Å, -0.00 e"]}, "cell_A": [[7.159, 0.0, 0.0], [3.58, 6.297, 0.0], [0.0, 0.0, 31.7]], "fractional_positions": {"H": "0.2706 0.4912 0.7795; 0.8658 0.4106 0.7705; 0.5654 0.1514 0.7650; 0.7607 0.1831 0.7610; 0.9030 0.6684 0.7490; 0.4713 0.6320 0.7461; 0.5338 0.9776 0.2514; 0.9520 0.0091 0.2510; 0.6665 0.4630 0.2375; 0.8644 0.4937 0.2346; 0.5279 0.2649 0.2284; 0.1653 0.1542 0.2205", "O": "0.2960 0.3772 0.7607; 0.7218 0.0701 0.7600; 0.7515 0.4308 0.7517; 0.3552 0.6895 0.7254; 0.9241 0.6580 0.7189; 0.4493 0.0828 0.7035; 0.9652 0.0915 0.6989; 0.5819 0.3280 0.6740; 0.1026 0.3276 0.6669; 0.6224 0.7279 0.6611; 0.1385 0.7220 0.6596; 0.7536 0.9735 0.6241; 0.2649 0.9647 0.6202; 0.8053 0.3900 0.6140; 0.3040 0.4025 0.6058; 0.9315 0.6307 0.5763; 0.4438 0.6270 0.5748; 0.9683 0.0481 0.5654; 0.4769 0.0486 0.5651; 0.1092 0.2848 0.5283; 0.6060 0.2830 0.5273; 0.1448 0.7118 0.5182; 0.6429 0.7167 0.5178; 0.2761 0.9475 0.4815; 0.7771 0.9437 0.4814; 0.8168 0.3678 0.4728; 0.3167 0.3688 0.4705; 0.4616 0.6074 0.4344; 0.9409 0.6035 0.4344; 0.9803 0.0300 0.4252; 0.4875 0.0284 0.4226; 0.1135 0.2574 0.3915; 0.6179 0.2681 0.3865; 0.1623 0.6817 0.3800; 0.6668 0.6790 0.3744; 0.8102 0.9274 0.3393; 0.2758 0.9278 0.3391; 0.3276 0.3208 0.3328; 0.8361 0.3313 0.3238; 0.4530 0.5635 0.2991; 0.9752 0.5724 0.2965; 0.5084 0.9818 0.2813; 0.0535 0.9651 0.2742; 0.6556 0.2247 0.2448; 0.7083 0.5739 0.2399; 0.1369 0.2703 0.2390", "Hf": "0.2801 0.4432 0.6977; 0.8000 0.4287 0.6867; 0.6205 0.7604 0.5954; 0.1300 0.7491 0.5953; 0.9627 0.0715 0.5010; 0.4625 0.0753 0.5007; 0.7991 0.3959 0.4090; 0.3045 0.3806 0.4062; 0.1416 0.7117 0.3167; 0.6583 0.6764 0.3109", "Zr": "0.7674 0.9662 0.6879; 0.2801 0.9449 0.6835; 0.1207 0.2681 0.5926; 0.6217 0.2618 0.5914; 0.9589 0.5811 0.4990; 0.4612 0.5822 0.4987; 0.8029 0.8960 0.4046; 0.2938 0.9037 0.4040; 0.6271 0.2200 0.3108; 0.1440 0.2105 0.3026"}}, "notes_on_the_results": {"doubts": ["The bare film that its change counts from is only metastable, 0.03 J/m² over one that has left the phase, in r²SCAN+rVV10.", "No barrier towards the lower film was calculated, so this one may only rest on a shoulder on the way there."]}, "run_times": ["a crystal's r²SCAN+rVV10 relaxation in VASP, with steps from PET-MAD, 5 runs (12 to 24 atoms): 246 to 776 s each on 16 vCPUs (AMD EPYC, Intel Xeon).", "a search of the faces with the learned potential PET-MAD, 5 runs (60 to 78 atoms): 301 to 1,801 s each on 16 vCPUs (AMD EPYC, Intel Xeon).", "a film's r²SCAN+rVV10 relaxation in VASP, with steps from PET-MAD, 13 runs (60 to 78 atoms): 713 to 3,390 s each on 16 vCPUs (AMD EPYC, Intel Xeon).", "relaxations with the learned potential PET-MAD, 3 runs (60 to 78 atoms): 67 to 93 s each on 8 vCPUs (AMD EPYC, Intel Xeon).", "a film's single points in VASP, in r²SCAN+rVV10, r²SCAN, PBEsol and the LDA, with Bader's charges by critic2, 2 runs (60 to 78 atoms): 989 to 2,502 s each on 16 vCPUs (AMD EPYC).", "a film's one-shot HSE06 single point in VASP, after one in r²SCAN+rVV10 (78 atoms): 1,013 s on 32 vCPUs (Intel Xeon).", "a crystal's single points in VASP, in r²SCAN+rVV10, r²SCAN, PBEsol and the LDA, with Bader's charges by critic2 (12 atoms): 261 s on 8 vCPUs (AMD EPYC).", "a crystal's one-shot HSE06 single point in VASP, after one in r²SCAN+rVV10, 3 runs (12 atoms): 203 to 313 s each on 8 vCPUs (AMD EPYC).", "a crystal's single points in VASP, in r²SCAN+rVV10, r²SCAN, PBEsol and the LDA, with Bader's charges by critic2, 2 runs (12 atoms): 192 to 322 s each on 16 vCPUs (AMD EPYC).", "a film's one-shot HSE06 single point in VASP, after one in r²SCAN+rVV10 (60 atoms): 1,426 s on 16 vCPUs (AMD EPYC).", "a molecule's r²SCAN+rVV10 relaxation in VASP, and its single points in the other functionals (3 atoms): 457 s on 16 vCPUs (AMD EPYC)."]}